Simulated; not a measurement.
{"title": "Diffusion of Ga through Ta, by vacancies", "series": ["Ga in elemental metals, on the host's site", "Guests in Ta, on the host's site"], "method": "Plane-wave PAW DFT in our DFT code, in a neutral periodic cell of the ideal crystal, of fixed size, at 0 K, with no zero-point energy or spin–orbit coupling. The learned potential PET-OMat-S 1.0 proposed starting structures, and gives none of the values. r²SCAN relaxed them with quicker settings: a 2×2×2 k-mesh, a smearing of 0.2 eV, coarser grids, larger cores for a host's late metals, and plane waves that fade out around 390 eV. r²SCAN's energies are single points at those structures, on a 5×5×5 mesh (interpolated from a coarser one) with that cutoff at 390 eV and a search for lower electronic and magnetic states, and are extrapolated from a smearing of 0.1 eV to none. PBEsol, RPBE and optB86b-vdW gave single points on the coarse mesh, with spin only where r²SCAN has moments and with those structures stretched to each one's own lattice, and take r²SCAN's correction for the mesh. Tantalum has 13 valence electrons.", "search": "The potential found 3 forms and tried 19 paths between them. r²SCAN then made 4 relaxations, screened the saddles that could matter by single points, and made 2 climbing-image elastic bands, from bent starts. No saddle's vibrations were calculated. The search allows one vacancy, within 5.2 Å of the guest, and at most one host atom on a wrong site, so it leaves out clusters of vacancies. This is diffusion through the perfect lattice, while in a real film grain boundaries are often much faster.", "definitions": "The migration barrier is the highest saddle of the lowest path found on which the guest can travel without end, over the defect's lowest form. The pair has to travel as a whole, so the vacancy must also get round the guest, or leave it and come back. A binding energy is positive where the two attract. The activation energies are the highest saddle over the lone guest on its site, with and without the cost of making the vacancy, and hold at low temperature while few guests are paired. But where a vacancy costs less than the binding energy, most guests on these sites are paired in equilibrium, so the one with equilibrium vacancies counts from the pair, and equals the migration barrier. Clusters aren't allowed for. A guest that prefers another sort of site has to pay that difference too. A removed host atom joins the host. A relaxation volume is by how much the defect would swell a free crystal, and directions are on the conventional cell's three axes.", "known_errors": "Against measurements, the main method's activation energies were 7% off on average (0.23 eV, and at worst 32% too low, for Pt in Pt) for self-diffusion in 9 metals, and 6% off on average (0.22 eV, and at worst 17% too high, for Al in Zr) for 14 solutes in Ni, W, Ti and Zr. Differences between guests in one host were off by 0.28 eV, which is 74% of their mean size, and 10 of the 11 over 0.3 eV had the right sign. That misses our mark for the differences. The barrier wasn't checked apart from the other terms. In tests, a final mesh 1.6 times as dense moved 9 barriers by 0.01 eV on average (0.4% of their size, and 0.03 eV at most), and 21 vacancies' formation energies by 0.03 eV on average (1.4% of their size, and 0.13 eV at most). Cells of twice the size moved 14 barriers by 0.09 eV on average (3.0% of their size, and 0.39 eV at most), and 12 vacancies' formation energies by 0.07 eV on average (2.3% of their size, and 0.29 eV at most). VASP in our DFT code's place moved 7 barriers by 0.01 eV on average (0.3% of their size, and 0.02 eV at most), and 4 vacancies' formation energies by 0.01 eV on average (0.3% of their size, and 0.02 eV at most). The search can miss a lower path or form. Of 53 routes that a test searched again, twice as hard and with other potentials, 4 ended with a saddle or a resting form over 0.1 eV lower, and 2 with one that much higher, by up to 23% of the barrier. Binding energies are less sure in proportion. The denser mesh moved 7 of them by 0.03 eV on average (9% of their size, and 0.06 eV at most), and the larger cells moved 10 by 0.04 eV (10%, and 0.14 eV at most).", "host": {"name": "Ta", "structure": "body-centred cubic", "space_group": "Im-3m (229)", "r²SCAN lattice constants, Å": [3.305, 3.305, 3.305], "r²SCAN bulk modulus, GPa": 201, "supercell": "108 sites, at least 14.02 Å from their images"}, "values": {"migration barrier, eV": {"r²SCAN": 0.95, "PBEsol": 0.89, "RPBE": 0.86, "optB86b-vdW": 0.88}, "vacancy's formation energy, eV": {"r²SCAN": 3.17, "PBEsol": 3.27, "RPBE": 2.95, "optB86b-vdW": 3.19}, "activation energy with equilibrium vacancies, eV": {"r²SCAN": 3.67, "PBEsol": 3.72, "RPBE": 3.4, "optB86b-vdW": 3.64}, "binding energy of the lowest pair, eV": {"r²SCAN": 0.45, "PBEsol": 0.44, "RPBE": 0.41, "optB86b-vdW": 0.42}, "activation energy at a fixed concentration of vacancies, eV": {"r²SCAN": 0.5, "PBEsol": 0.45, "RPBE": 0.45, "optB86b-vdW": 0.45}, "r²SCAN binding energy of a pair 4.67 Å apart, partly with the quicker settings, eV": 0.0, "the path's highest hop that moves the guest": {"in which": "the guest moves 2.74 Å", "its top over the lowest pair, eV": {"r²SCAN": 0.82, "PBEsol": 0.61, "RPBE": 0.61, "optB86b-vdW": 0.57}}, "directions": "That barrier is for travel in all three dimensions.", "agreement": "r²SCAN, PBEsol, RPBE and optB86b-vdW put the migration barrier from 0.86 to 0.95 eV, a spread of 9% of r²SCAN's value."}, "rates": {"about": "Each is log₁₀ of a rate in s⁻¹, as ν exp(−E/kT) with that functional's energy. ν is 2 THz, the frequency in a sine-shaped well of the limiting hop's r²SCAN height, length and mass. That leaves out the entropy and the number of equivalent hops, which can add two or more decades, and an error of 0.1 eV is 0.75 decades at 400 °C.", "one pair's passages over the highest saddle": {"100 °C": {"r²SCAN": -0.5, "PBEsol": 0.3, "RPBE": 0.7, "optB86b-vdW": 0.5}, "400 °C": {"r²SCAN": 5.2, "PBEsol": 5.6, "RPBE": 5.8, "optB86b-vdW": 5.7}, "800 °C": {"r²SCAN": 7.8, "PBEsol": 8.1, "RPBE": 8.2, "optB86b-vdW": 8.2}}, "one guest atom's, with equilibrium vacancies": {"100 °C": {"r²SCAN": -37.2, "PBEsol": -38.0, "RPBE": -33.6, "optB86b-vdW": -36.8}, "400 °C": {"r²SCAN": -15.2, "PBEsol": -15.6, "RPBE": -13.1, "optB86b-vdW": -14.9}, "800 °C": {"r²SCAN": -4.9, "PBEsol": -5.2, "RPBE": -3.7, "optB86b-vdW": -4.8}}}, "the lowest form, in r²SCAN": {"form": "The guest is on a site of Ta, 0.11 Å from its centre. Empty site: Ta (3.4 Å from the guest).", "guest's nearest atoms' distances, Å": {"Ta": [2.85, 2.85, 2.85, 2.85, 2.88, 2.88, 2.88, 2.88, 3.17, 3.27, 3.27, 3.27, 3.27]}, "guest's Bader charge, e": -0.89, "guest's Bader volume, Å³": 18.6, "guest's moment, μB": 0.0, "relaxation volume, Å³": -10.7, "atoms around the guest (x y z from it, Å)": "Ta -1.56 -1.68 -1.68; Ta -1.56 -1.68 1.68; Ta -1.56 1.68 -1.68; Ta -1.56 1.68 1.68; Ta 1.85 -1.56 1.56; Ta 1.85 -1.56 -1.56; Ta 1.85 1.56 -1.56; Ta 1.85 1.56 1.56; Ta -3.17 0.00 0.00; Ta 0.12 -3.27 0.00; Ta 0.12 0.00 -3.27; Ta 0.12 0.00 3.27; Ta 0.12 3.27 0.00"}, "the highest saddle, in r²SCAN": {"on a hop in which": "an atom of Ta moves 2.53 Å", "that atom's nearest atoms' distances, Å": {"Ta": [2.75, 2.77, 2.78, 2.79, 2.84, 3.36, 3.44, 3.44, 3.46, 3.46, 3.47], "Ga": [2.81]}, "guest's nearest atoms' distances, Å": {"Ta": [2.81, 2.83, 2.84, 2.84, 2.84, 2.86, 2.94, 2.94, 3.19, 3.2, 3.21, 3.29, 3.3]}, "guest's Bader charge, e": -0.8, "guest's Bader volume, Å³": 18.1, "guest's moment, μB": 0.0, "relaxation volume, Å³": -10.5, "atoms around the guest (x y z from it, Å)": "Ta 0.79 2.57 -0.80; Ta -1.66 -1.56 -1.69; Ta 1.69 -1.56 1.67; Ta 1.65 -1.62 -1.65; Ta -1.52 1.86 1.53; Ta -1.68 -1.58 1.69; Ta -1.71 1.76 -1.62; Ta 1.61 1.76 1.71; Ta -0.01 -3.19 0.01; Ta 3.19 0.19 -0.07; Ta 0.08 0.19 -3.20; Ta -3.29 0.09 0.03; Ta -0.02 0.09 3.30"}, "path": {"about": "Energies here are r²SCAN's with the quicker settings, over form A, which is the lowest with the final ones. These hops can be repeated without end, and each round advances the guest by 1.65 Å along [0 0 1] on average.", "forms": {"A": {"energy, eV": 0.0, "form": "The guest is on a site of Ta, 0.11 Å from its centre. Empty site: Ta (3.4 Å from the guest)."}, "B": {"energy, eV": 0.23, "form": "The guest is on a site of Ta, 0.06 Å from its centre. Empty site: Ta (2.8 Å from the guest)."}}, "hops": [{"from": "A", "to": "B", "in which": "an atom of Ta moves 2.53 Å", "top, eV": 0.9}, {"from": "B", "to": "B", "in which": "the guest moves 2.74 Å", "top, eV": 0.78}, {"from": "B", "to": "A", "in which": "an atom of Ta moves 2.53 Å", "top, eV": 0.9}]}, "run_times": ["r²SCAN relaxation of the perfect supercell, in our DFT code (108 atoms): 93 s on 16 vCPUs (AMD EPYC).", "r²SCAN single points at the full cutoff, on the fine mesh with a search for lower electronic states, and on the coarse mesh, in our DFT code, 2 runs (107 to 108 atoms): 811 to 995 s each on 16 vCPUs (AMD EPYC).", "single points in PBEsol, RPBE, optB86b-vdW, in our DFT code, 2 runs (107 to 108 atoms): 147 to 170 s each on 8 vCPUs (AMD EPYC).", "relaxations of a reference crystal or molecule in each functional, in our DFT code, 4 runs (1 to 8 atoms): 5 to 217 s each on 8 vCPUs (AMD EPYC, Intel Xeon).", "a search for forms and paths with the learned potential PET-OMat-S 1.0, which only proposes structures (107 atoms): 211 s on 8 vCPUs (Intel Xeon).", "a stretch of the search for the lowest path, which is many r²SCAN relaxations and elastic bands, in our DFT code (107 atoms): 52 s on one H100.", "r²SCAN single points at the full cutoff, on the fine mesh with a search for lower electronic states, and on the coarse mesh, in our DFT code, 4 runs (107 to 108 atoms): 36 to 38 s each on one H100.", "single points in PBEsol, RPBE, optB86b-vdW, in our DFT code, 2 runs (107 to 108 atoms): 12 to 22 s each on one H100.", "a search for single sites' forms with the learned potential PET-OMat-S 1.0, which only proposes structures, 2 runs (107 to 108 atoms): 61 to 107 s each on 4 vCPUs (AMD EPYC).", "r²SCAN relaxations of one site, in our DFT code, 2 runs (107 to 108 atoms): 90 to 203 s each on 8 vCPUs (AMD EPYC, Intel Xeon 6975P-C)."]}